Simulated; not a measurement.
{"formula": "Zr8Sn2C3N3", "space_group": "P-3m1", "property": "Mössbauer parameters", "of": {"nucleus": "119Sn"}, "method": {"name": "r²SCAN", "program": "dft", "known_error": "In our tests its isomer shifts missed 27 measured ones by 0.12 mm/s on average, and its splittings were typically a quarter off, and too large for tin(II)."}, "notes": ["The parameters are for atoms at rest. Velocities are for the γ ray of 23.87 keV. The splitting has the sign of eQVzz, for the excited level's tabulated quadrupole moment Q of −132 mb (Stone, IAEA, INDC(NDS)-0833, 2021).", "The isomer shift is against CaSnO₃ or SnO₂, from the density at the nucleus by a straight line that is fitted to the measured shifts of 27 sites. How well it ranks similar crystals hasn't been tested.", "Spin–orbit coupling is left out, which can move the gradients at and beside Sn. In our tests it moved some heavy elements' by next to nothing, and Bi's in Bi₂Se₃ by over half."], "values": {"sites": {"Sn": {"isomer_shift_mm_per_s": 2.04, "quadrupole_splitting_mm_per_s": 2.45, "Vzz_1e21_V_per_m2": -29.5, "asymmetry": 0, "Vzz_axis": "along c"}}}, "structure": {"cell": {"a": 3.316, "c": 25.344}, "sites": [["Zr", "2c", 0, 0, 0.1565], ["Zr", "2c", 0, 0, 0.3476], ["Zr", "2d", "1/3", "2/3", 0.0522], ["Zr", "2d", "1/3", "2/3", 0.4468], ["Sn", "2d", "1/3", "2/3", 0.2523], ["C", "1a", 0, 0, 0], ["C", "2d", "1/3", "2/3", 0.8904], ["N", "1b", 0, 0, 0.5], ["N", "2d", "1/3", "2/3", 0.6019]], "relaxed_in": "r²SCAN", "starting_structure": "a calculated one from the Open Quantum Materials Database"}, "ground_state": {"method": "r²SCAN", "program": "dft", "energy_above_hull_meV_per_atom": 44, "magnetic_order": "none"}, "notes_on_the_results": {"notes": ["By Löwdin's projections, Sn's valence shell holds 1.43 s and 2.85 p electrons, of which the p orbital along the axis of Vzz holds 1.21 electrons, and the two across it 0.82 each on average. These counts move charge from anions to cations, so they compare only between sites with like neighbours, and to about 0.03 electron. In our tests such counts followed large changes of a gradient, but not always those of about 10%. In a few test crystals an s electron was worth about +3.6 mm/s of shift, and a p electron −0.4."]}, "run_times": {"this_property": ["r²SCAN single point with electric field gradients, 2 runs (16 atoms): 8 s (900 k-points) and 8 s (450 k-points) on 16 vCPUs (AMD EPYC).", "r²SCAN single point (16 atoms, 450 k-points): 16 s on 16 vCPUs (AMD EPYC).", "Together these used 8.5 vCPU-minutes."]}}